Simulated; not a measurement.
{"formula": "Cu(IO3)(OH)", "space_group": "Pnma", "property": "magnetic ordering temperature, exchange couplings and magnons", "method": {"name": "r²SCAN+rVV10 fit to collinear orders' energies, with a classical Monte Carlo", "program": "The DFT code and UppASD 6.0.2", "known_error": "Our tests had too few crystals with such spins to give its error."}, "notes": ["The couplings are from the energies of collinear orders, with the relaxed crystal held. 15 runs were made, in cells of up to 56 atoms. The k-meshes have 16 to 36 points.", "The magnons are from linear spin-wave theory without anisotropy.", "This fit gave KCuF₃ five times its measured temperature, so with spins on Cu its temperatures may be far too high.", "The Curie–Weiss temperature is much rougher than an ordering temperature, and can have the wrong sign where couplings compete.", "A coupling's neighbours are the number of such pairs that an atom of its first site has, on average.", "With the same couplings, quantum spins S would have mean-field and Curie–Weiss temperatures (S + 1)/S times as large as these classical ones.", "The values leave out spin–orbit coupling.", "The remaining notes are on the crystal's structure and ground state.", "Without a U, the gap in r²SCAN+rVV10 of a compound with moments on an open d shell can be several times too narrow.", "r²SCAN+rVV10 can choose the wrong magnetic order, or give one to a crystal that really has none."], "caution": "The crystal's structure or ground state is in some doubt; see the notes after the results.", "values": {"neel_temperature_K": 26, "mean_field_temperature_K": 93, "curie_weiss_temperature_K": -81, "model_keeps_the_order": true, "magnon_bandwidth_meV": 51, "fastest_magnon_speed_km_per_s": 24, "slowest_magnon_speed_km_per_s": 3.3, "mean_spins_with_what_they_induce_μB": {"Cu": 1.0}, "chief_couplings": [{"pair": "Cu–Cu", "distance_Å": 3.38, "neighbours": 2, "spins": "opposed", "J_meV": -11.5}, {"pair": "Cu–Cu", "distance_Å": 5.91, "neighbours": 4, "spins": "opposed", "J_meV": 0.15}, {"pair": "Cu–Cu", "distance_Å": 6.81, "neighbours": 4, "spins": "parallel", "J_meV": 0.37}, {"pair": "Cu–Cu", "distance_Å": 6.81, "neighbours": 4, "spins": "parallel", "J_meV": 0.04}]}, "structure": {"cell": {"a": 10.945, "b": 6.753, "c": 4.479}, "sites": [["Cu", "4a", 0, 0, 0], ["H", "4c", -0.0051, 0.25, 0.4107], ["I", "4c", 0.2397, 0.25, 0.0245], ["O", "4c", 0.0254, 0.25, 0.2042], ["O", "4c", 0.3797, 0.25, 0.8098], ["O", "8d", 0.1592, 0.051, 0.8149]], "relaxed_in": "r²SCAN+rVV10", "starting_structure": "a measured one from the Crystallography Open Database"}, "ground_state": {"method": "r²SCAN+rVV10", "program": "dft", "energy_above_hull_meV_per_atom": 0, "magnetic_order": "antiferromagnetic"}, "notes_on_the_results": {"notes": ["They are fitted to E = −Σ J e·e over pairs of unit vectors, so a positive J favours parallel spins. There are 7 couplings, out to 6.8 Å, which take in those of longer bonds. Of the couplings, 3 are too small to tell from none, and taken as none. The fit misses the energies by 0.08 meV per spin, where those energies span 25 meV per spin.", "All of one atom's couplings add up to: Cu +24.1 meV. In such a sum each counts as positive where it favours this order. In the model, parallel spins lie 22 meV per spin above this order, with the structure held.", "In the model this order is stable against every small turn, so no spiral, canting or other order lies lower.", "The remaining notes are on the crystal's structure and ground state.", "Its cell's c ends 6% shorter than in the measured structure from which it began. The calculation leaves out thermal and zero-point expansion."]}, "run_times": {"this_property": ["r²SCAN+rVV10 single point, 15 runs (spin-polarised): from 10 s (28 atoms, 36 k-points) to 37 s (56 atoms, 16 k-points) on 16 vCPUs (AMD EPYC), summing to 5.0 min.", "UppASD, classical Heisenberg Monte Carlo temperature scan with the model's ground state and spin waves (4 spins and 28 couplings per cell, supercells of some thousands of spins): 21 s on 16 vCPUs (AMD EPYC).", "Together these used 86 vCPU-minutes."]}}